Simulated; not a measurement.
{"formula": "TiSe2", "space_group": "R-3m", "property": "phonon spectrum", "method": {"name": "harmonic phonons by finite displacements in r²SCAN+rVV10", "program": "Our DFT code for the forces and phonopy 4.13 for the interpolation, with our own scripts for the force constants and sums", "known_error": "In our tests of r²SCAN, 11 of 136 crystals with a measured structure had an imaginary mode, and in 7 crystals whose lowest mode was at 20i to 73i cm⁻¹, VASP's lay within 9 cm⁻¹ of it."}, "notes": ["The force constants are from frozen waves at 8 distinct wavevectors, on a superlattice that is at least 14 Å across.", "The electrons are smeared by 0.15 eV, which weakens any anomaly that comes from the Fermi surface.", "The zone's boundary is listed only where a wave doubles the cell.", "In a metal an imaginary mode can depend on the functional: in our test on a compound without moments, one of about 70i cm⁻¹ in r²SCAN was a real 75 in PBEsol.", "The k-points can move a metal's low modes far: in our tests a denser mesh raised one by half in one metal, and made a large imaginary one real in another.", "The dispersion's lines are in the reciprocal axes of the conventional cell, and run from Γ up to the wave that doubles the primitive cell. A point with * is interpolated, which is least sure for the lowest branches, and can make a real mode imaginary.", "A negative frequency is an imaginary one.", "Wavevectors q are in the reciprocal axes of the conventional cell."], "caution": "Some of these results are doubtful; see the notes after them.", "structure": {"cell": {"a": 3.541, "c": 20.071}, "sites": [["Ti", "3a", 0, 0, 0], ["Se", "6c", 0, 0, 0.4091]], "relaxed_in": "r²SCAN+rVV10", "starting_structure": "a calculated one from the Alexandria database"}, "values": {"has_imaginary_modes": true, "most_imaginary_frequency_cm-1": -62, "most_imaginary_at": "q = (1/2, 0, 1/2)", "highest_frequency_cm-1": 320, "optical_frequencies_at_gamma_cm-1": [134, 134, 142, 142, 202, 301], "frequencies_at_zone_boundary_cm-1": {"q = (1/2, 0, 1/2)": [-62, 91, 116, 145, 147, 164, 197, 200, 320], "q = (0, 1/2, 1)": [-55, 90, 117, 138, 144, 172, 197, 200, 308], "q = (0, 0, 3/2)": [-18, -18, 42, 136, 136, 143, 143, 196, 316]}, "dispersion_cm-1": {"(ζ, 0, 0)": {"ζ = 0": [0, 0, 0, 134, 134, 142, 142, 202, 301], "ζ = 3/8*": [39, 74, 101, 136, 150, 172, 194, 216, 316], "ζ = 1/2*": [-61, 91, 116, 144, 145, 167, 197, 200, 317], "ζ = 3/4": [52, 72, 111, 113, 149, 165, 188, 250, 296], "ζ = 9/8*": [37, 45, 69, 130, 144, 150, 179, 210, 303], "ζ = 3/2": [-55, 90, 117, 138, 144, 172, 197, 200, 308]}, "(ζ, ζ, 0)": {"ζ = 0": [0, 0, 0, 134, 134, 142, 142, 202, 301], "ζ = 1/6*": [47, 89, 121, 144, 152, 171, 189, 260, 280], "ζ = 1/4": [78, 122, 147, 152, 154, 191, 195, 245, 291], "ζ = 1/3*": [82, 140, 145, 153, 160, 195, 196, 275, 281], "ζ = 1/2": [-55, 90, 117, 138, 144, 172, 197, 200, 308]}, "(0, 0, ζ)": {"ζ = 0": [0, 0, 0, 134, 134, 142, 142, 202, 301], "ζ = 3/8*": [-7, -7, 16, 134, 134, 142, 142, 201, 303], "ζ = 3/4*": [-13, -13, 29, 135, 135, 143, 143, 199, 309], "ζ = 9/8*": [-16, -16, 39, 135, 135, 143, 143, 197, 314], "ζ = 3/2": [-18, -18, 42, 136, 136, 143, 143, 196, 316]}}, "density_of_states": {"bin_width_cm-1": 20, "percent_of_modes": [1, 2, 4, 6, 7, 6, 11, 20, 7, 14, 4, 3, 4, 1, 6, 5, 0], "percent_imaginary": 0.7}, "mean_frequency_cm-1": null, "zero_point_energy_meV_per_atom": null, "vibrational_entropy_J_per_K_mol_atoms": null, "isochoric_heat_capacity_J_per_K_mol_atoms": null}, "ground_state": {"method": "r²SCAN+rVV10", "program": "our DFT code", "energy_above_hull_meV_per_atom": 30, "magnetic_order": "none"}, "notes_on_the_results": {"notes": ["The imaginary modes weren't calculated again with more k-points, although too few can make one where the bands are steep.", "There are imaginary modes at 3 of the 8 wavevectors that were calculated. The lowest calculated mode is 62i cm⁻¹ at q = (1/2, 0, 1/2). It has 78% of its kinetic energy on Ti and 22% on Se, and moves the atoms mostly perpendicular to c. Ti moves furthest. So the crystal, as calculated, would distort at 0 K, unless zero-point motion prevents it. Heat can make such a structure stable, which harmonic phonons can't show.", "The sums over the modes don't count as values, since they need every mode to be real. With every imaginary mode, which is 0.7% of all, taken as a real one of the same size, the sums over the zone give a mean frequency of 161 cm⁻¹, a zero-point energy of 29.9 meV per atom, and at 298 K an entropy of 35.0 and a heat capacity of 23.5 J/(K·mol of atoms).", "It's calculated as a metal, without LO–TO splitting, so if the real crystal has a gap, the top of each band of modes may be too low.", "The remaining notes are on the crystal's structure and ground state.", "The crystal lies 30 meV per atom above another structure of this formula, in space group P-3m1."]}, "run_times": {"this_property": ["Our DFT code, r²SCAN+rVV10 single point (3 atoms, 2,048 k-points): 7 s on 4 vCPUs (AMD EPYC).", "Our DFT code, r²SCAN+rVV10 single point, 26 runs: from 21 s (6 atoms, 1,024 k-points) to 1.7 min (12 atoms, 512 k-points) on 16 vCPUs, summing to 24 min.", "phonopy, phonon spectrum and thermal properties from given force constants (3 atoms): 2 s on 4 vCPUs (Intel Xeon).", "phonopy, phonon density of states from given force constants (3 atoms): 2 s on 4 vCPUs (Intel Xeon).", "phonopy, phonon dispersion from given force constants (3 atoms): 1 s on 4 vCPUs (Intel Xeon).", "Together these used 6.3 vCPU-hours."]}}